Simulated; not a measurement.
{"formula": "SrAu9Bi2", "space_group": "R-3m", "property": "plasma frequency and Fermi velocity", "method": {"name": "r²SCAN", "program": "The DFT code and BoltzTraP2 26.3.1", "known_error": "In our tests on 28 metals, its plasma frequencies missed the measured ones by 13% in the median and were mostly too high, most of all in the magnets Fe and FeSn, at 1.7 and 2.6 times the measured."}, "notes": ["BoltzTraP2 interpolated the bands from 213 irreducible k-points. The sums over the Fermi surface are at 300 K, without spin–orbit coupling. The plasma frequency is Drude's, unscreened. All electrons are taken to have one mean free path λ, which isn't calculated. Correlations that make electrons heavier are left out."], "structure": {"cell": {"a": 5.667, "c": 27.77}, "sites": [["Sr", "3a", 0, 0, 0], ["Au", "3b", 0, 0, 0.5], ["Au", "6c", 0, 0, 0.3334], ["Au", "18h", 0.1655, 0.8345, 0.2504], ["Bi", "6c", 0, 0, 0.1492]], "relaxed_in": "r²SCAN", "starting_structure": "a calculated one from the Alexandria database"}, "values": {"plasma_frequency_eV": 3.83, "rms_fermi_velocity_1e5_m_per_s": 5.97, "resistivity_times_mean_free_path_1e-16_ohm_m2": 21.2, "lowest_plasma_frequency_eV": 3.81, "highest_plasma_frequency_eV": 3.84, "resistivity_times_mean_free_path_along_best_axis_1e-16_ohm_m2": 21.0, "resistivity_times_mean_free_path_along_worst_axis_1e-16_ohm_m2": 21.6}, "ground_state": {"method": "r²SCAN", "program": "dft", "energy_above_hull_meV_per_atom": 16, "magnetic_order": "none"}, "notes_on_the_results": {"notes": ["The plasma frequency is 3.84 eV in the ab plane and 3.81 along c, with a root mean square of 3.83. On their own k-mesh, these sums have 0.34 states per eV and atom at the Fermi level.", "The resistivity times λ is 21.0 × 10⁻¹⁶ Ω m² in the ab plane and 21.6 along c, with a harmonic mean of 21.2."]}, "run_times": {"this_property": ["r²SCAN single point with band energies (12 atoms, 196 k-points, bands at 35 k-points): 44 s on 4 vCPUs (Intel Xeon).", "r²SCAN single point with band energies, 4 runs (12 atoms, 196 k-points): from 14 s (bands at 98 k-points) to 54 s (bands at 320 k-points) on 16 vCPUs (AMD EPYC), summing to 2.2 min.", "BoltzTraP2, band interpolation and Boltzmann transport, 3 runs (12 atoms, 4 bands): from 4 s (35 irreducible k-points) to 4 s (213 irreducible k-points) on 4 vCPUs (AMD EPYC), summing to 12 s.", "Together these used 39 vCPU-minutes."]}}